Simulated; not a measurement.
{"title": "Co-reactant's ligand exchange, on hydroxylated α-Al₂O₃(0001), with 15.3 bridging OH per nm²: first AlH₃(NEtMe₂) binds at O–H and loses H as H₂; and in this step H₂O replaces the grafted group's H with OH, releasing H₂", "sort": "co-reactant's ligand exchange", "process": "Steps of this sort occur in a co-reactant's half-cycle of atomic layer deposition. These molecules and this surface are one of many combinations that were calculated for comparison, and need not be a working process.", "equation": "O–AlH₂(NEtMe₂)* + H₂O → O–AlH(OH)(NEtMe₂)* + H₂", "notation": "A star marks what is bound to the surface. The atoms before a grafted atom count the surface's hydrogens that its ligands have taken, and it may be bonded to more. NEtMe₂ is ethyldimethylamine.", "surface": "hydroxylated α-Al₂O₃(0001), with 15.3 bridging OH per nm², carrying the product of O–H* + AlH₃(NEtMe₂) → O–AlH₂(NEtMe₂)* + H₂. Its Al atom is bonded to one O and one OH of the face's own", "molecules": ["AlH₃(NEtMe₂), (ethyldimethylamine)trihydridoaluminium (DMEAA)", "H₂O, water", "H₂, hydrogen"], "series": [{"series": "on several surfaces: first AlH₃(NEtMe₂) binds at X–H and loses H as H₂; and in this step H₂O replaces the grafted group's H with OH, releasing H₂", "what_changes": "the surface", "here": "hydroxylated α-Al₂O₃(0001), with 15.3 bridging OH per nm²"}, {"series": "on hydroxylated α-Al₂O₃(0001), with 15.3 bridging OH per nm²: first a precursor of Al binds at O–H and loses H as H₂; and in this step H₂O replaces the grafted group's H with OH, releasing H₂", "what_changes": "the rest of the precursor", "here": "AlH₃(NEtMe₂)"}], "method": {"slab": "The slab was cut from the bulk crystal, with 4 Al–O₃–Al layers, of which the lowest is held. Each outer Al was replaced by three H. Its back is bare and relaxed. The cell has r²SCAN+rVV10's own lattice constants. For this record DFT relaxed all but the 35 held atoms of the slab's 172 (Al₅₀C₄H₃₃NO₈₄), in a periodic cell of 12.58 by 12.58 Å at 120° (1.37 nm²) that is 25 Å high.", "dft": "Plane-wave PAW DFT in our DFT code, with a cutoff of 540 eV (around which the plane waves fade out), the Γ point alone, Gaussian smearing of 0.01 eV and a dipole correction. Each gas is one molecule in a box, at the same cutoff. Structures were converged on r²SCAN+rVV10's own forces, to 0.03 eV/Å unless a doubt says otherwise, by our optimiser, in which a learned potential only chooses the next point. Each energy is then a single point with a search for lower electronic states, magnetic ones included. The values in HSE06-D3(BJ), rev-vdW-DF2, RPBE and ωB97M-V are such single points on r²SCAN+rVV10's structures, and not those methods' own minima or saddles. RPBE has no dispersion term, so can put a state that dispersion binds, as it does a large adsorbed molecule, far too high.", "search": "Paths were searched with the potential PET-MAD (PET-MAD-S 1.6, learned from r²SCAN without spin), with D3(BJ) added. From 8 choices of reacting atoms it relaxed 284 poses with the bonds half made, tried to climb from 47 of them to saddles, and drove the bonds from 20 other starts, and found 40 paths, repeats included. The choices were of these sorts: at the grafted Al, with the molecule's hydrogen going straight to the H; at the grafted Al, with the molecule's proton passed on by an OH bonded to two Al; at the grafted Al, with the molecule's proton passed on by an OH bonded to three Al. A second learned potential made 168 further searches for saddles and relaxed 200 poses of the adsorbed gas. The path that is given began as the second potential's proposal. 10 of the lowest paths were then tried in DFT. The record gives one that runs downhill from the gas if there is one, and otherwise the lowest, preferring those without side reactions. Each saddle has a negative curvature in DFT, and was followed down on both sides. A lower path, or another reaction altogether, may exist. Any barrier between the gas and the path's start wasn't searched for in DFT.", "zero_point_terms": "They are harmonic, from the vibrations of 14 atoms at and around the reacting bonds, with all the others held. Each is for r²SCAN+rVV10's own states, and needn't suit a method whose value is between others.", "warnings": "The optimiser's points go through the program's interface for dynamics, which can warn of a trajectory's energy whenever the search jumps to an unrelated structure. A real change of electronic state at a given structure shows against its single point, and is then listed as a doubt."}, "known_errors": ["This sort of step missed our check against measurements. Against 4 measured apparent activation energies, of silanes with silica's OH and of water with Al–CH₃, with zero-point terms added, r²SCAN+rVV10 was off by 0.27 eV on average (31% of their mean size), and too low in 2. On the same structures the error was 0.26 eV (30%) in HSE06-D3(BJ), 0.28 eV (33%) in rev-vdW-DF2, 0.48 eV (56%) in RPBE. Of 5 differences over 0.3 eV between those cases, r²SCAN+rVV10 had the right sign in 3, and was off by 0.45 eV (55%) on average. One reference was measured in supercritical CO₂, and one is our slope through two measured rates. No barrier of a metal precursor, or on a nitride, was checked. As a rough test of energies, one molecule's ligand exchanges in r²SCAN+rVV10 released this share of a whole cycle's measured heat, which includes the film's condensation: 72% for Al₂O₃.", "In 97 random steps of this kind, searched with one potential, a second search with twice the tries found a path more than 0.1 eV lower, or one with no barrier, in 16, where barriers averaged 0.9 eV. Three slower ones hadn't ended, and neither search can find a mechanism that wasn't among its routes.", "On our structures, mostly of non-metals, VASP's single points repeated 133 of r²SCAN+rVV10's barriers to 0.008 eV on average (1% of their mean size), and 159 reaction energies to 0.012 eV (1%). A finer k-mesh moved such values by under 0.01 eV on average (under 1%), and by 0.17 eV at most.", "Energies are electronic ones, extrapolated to no smearing, with no zero-point, thermal or entropy terms and no spin–orbit coupling. They hold for this slab and coverage, and the slab's size wasn't varied for this case."], "doubts": ["Some of these results are doubtful; see the notes after them."], "reacting_bonds": {"site_and_mechanism": "at the grafted Al, with the molecule's proton passed on by an OH bonded to two Al", "bonds_to_form": ["Al154–O173", "H174–O113", "H134–H155"], "bonds_to_break": ["O173–H174", "O113–H134", "Al154–H155"]}, "outcome": "Three saddles were found on the path.", "values": [{"quantity": "barrier", "definition": "The energy of saddle 1 less that of the path's start. It's the path's largest rise from a minimum to a later saddle.", "eV": {"r²SCAN+rVV10": 0.59, "HSE06-D3(BJ)": 0.65, "rev-vdW-DF2": 0.51, "RPBE": 0.57, "ωB97M-V": 0.79}, "agreement": "The slab's 4 methods with dispersion span 0.28 eV, or 47% of r²SCAN+rVV10's value.", "zero_point_term_to_add_eV": {"r²SCAN+rVV10": -0.13}}, {"quantity": "saddle's energy from the gas", "definition": "The energy of saddle 1 less that of the reactants apart. It's negative where the saddle lies below the gas's level.", "eV": {"r²SCAN+rVV10": -0.11, "HSE06-D3(BJ)": 0.0, "rev-vdW-DF2": -0.11, "RPBE": 0.41, "ωB97M-V": 0.12}, "agreement": "The slab's 4 methods with dispersion disagree on the sign, and span 0.23 eV, or 209% of r²SCAN+rVV10's value. RPBE, without dispersion, has the opposite sign to r²SCAN+rVV10.", "zero_point_term_to_add_eV": {"r²SCAN+rVV10": -0.07}}, {"quantity": "reverse barrier", "definition": "The energy of saddle 1 less that of the path's end. It's the largest such rise on the way back from the path's end.", "eV": {"r²SCAN+rVV10": 1.32, "HSE06-D3(BJ)": 1.24, "rev-vdW-DF2": 1.23, "RPBE": 1.21, "ωB97M-V": 1.5}, "agreement": "The slab's 4 methods with dispersion span 0.27 eV, or 20% of r²SCAN+rVV10's value.", "zero_point_term_to_add_eV": {"r²SCAN+rVV10": 0.0}}, {"quantity": "adsorption energy", "definition": "The energy of the path's start less that of the reactants apart. It's negative where the gas binds, before it reacts. Only places near the reacting sites were searched.", "eV": {"r²SCAN+rVV10": -0.7, "HSE06-D3(BJ)": -0.66, "rev-vdW-DF2": -0.62, "RPBE": -0.16, "ωB97M-V": -0.67}, "agreement": "The slab's 4 methods with dispersion agree on the sign, and span 0.08 eV, or 11% of r²SCAN+rVV10's value. RPBE, without dispersion, has the same sign as r²SCAN+rVV10.", "zero_point_term_to_add_eV": {"r²SCAN+rVV10": 0.06}}, {"quantity": "reaction energy", "definition": "The energy of the products apart less that of the reactants apart. It's negative where the step releases energy. The surface after was relaxed from this path's end, and may not be in its lowest form.", "eV": {"r²SCAN+rVV10": -1.35, "HSE06-D3(BJ)": -1.14, "rev-vdW-DF2": -1.25, "RPBE": -0.82, "ωB97M-V": -1.28}, "agreement": "The slab's 4 methods with dispersion agree on the sign, and span 0.21 eV, or 16% of r²SCAN+rVV10's value. RPBE, without dispersion, has the same sign as r²SCAN+rVV10.", "zero_point_term_to_add_eV": {"r²SCAN+rVV10": -0.15}}, {"quantity": "reaction energy before anything leaves", "definition": "The energy of the path's end less that of the reactants apart.", "eV": {"r²SCAN+rVV10": -1.43, "HSE06-D3(BJ)": -1.25, "rev-vdW-DF2": -1.33, "RPBE": -0.8, "ωB97M-V": -1.38}, "agreement": "The slab's 4 methods with dispersion agree on the sign, and span 0.18 eV, or 13% of r²SCAN+rVV10's value. RPBE, without dispersion, has the same sign as r²SCAN+rVV10.", "zero_point_term_to_add_eV": {"r²SCAN+rVV10": -0.07}}, {"quantity": "desorption energy of what leaves", "definition": "The energy of the products apart less that of the path's end. It includes the surface's relaxation afterwards, and no barrier to it was searched for.", "eV": {"r²SCAN+rVV10": 0.09, "HSE06-D3(BJ)": 0.11, "rev-vdW-DF2": 0.09, "RPBE": -0.02, "ωB97M-V": 0.1}, "agreement": "The slab's 4 methods with dispersion agree on the sign, and span 0.02 eV.", "zero_point_term_to_add_eV": {"r²SCAN+rVV10": -0.07}}], "rate_constants": {"about": "log₁₀ of rates in s⁻¹ over one saddle at one site, by harmonic transition-state theory. Each takes its method's energies, and r²SCAN+rVV10's quantum vibrations of the atoms that the zero-point terms cover, with those under 50 cm⁻¹ raised to that. The spread is that of the methods with dispersion. It isn't the whole error, since tunnelling, other paths, anharmonic motion and the other atoms' entropy are left out. None is given where a barrier is too low for the theory, or from a molecule that the method binds by under 3kT. They haven't been checked against measurements, and aren't rates of growth or etching.", "tables": [{"of": "From the gas over saddle 1. It's for a free site and an ideal gas at 1 Torr, and holds while adsorbed molecules mostly desorb again. None is given where they would mostly fill the site.", "rates": [{"celsius": 100, "log10_per_second": {"r²SCAN+rVV10": null, "HSE06-D3(BJ)": 3.9, "rev-vdW-DF2": null, "RPBE": -1.6, "ωB97M-V": 2.2}}, {"celsius": 200, "log10_per_second": {"r²SCAN+rVV10": 4.9, "HSE06-D3(BJ)": 3.7, "rev-vdW-DF2": 4.9, "RPBE": -0.7, "ωB97M-V": 2.4}, "spread_in_decades": 2.5}, {"celsius": 300, "log10_per_second": {"r²SCAN+rVV10": 4.6, "HSE06-D3(BJ)": 3.6, "rev-vdW-DF2": 4.6, "RPBE": 0.0, "ωB97M-V": 2.5}, "spread_in_decades": 2.1}, {"celsius": 400, "log10_per_second": {"r²SCAN+rVV10": 4.4, "HSE06-D3(BJ)": 3.6, "rev-vdW-DF2": 4.4, "RPBE": 0.5, "ωB97M-V": 2.6}, "spread_in_decades": 1.8}]}, {"of": "From the path's start over saddle 1. The molecule can desorb instead, so this doesn't rank gases by how readily they react.", "rates": [{"celsius": 100, "log10_per_second": {"r²SCAN+rVV10": 6.5, "HSE06-D3(BJ)": 5.7, "rev-vdW-DF2": 7.6, "RPBE": 6.8, "ωB97M-V": 3.8}, "spread_in_decades": 3.8}, {"celsius": 200, "log10_per_second": {"r²SCAN+rVV10": 7.9, "HSE06-D3(BJ)": 7.2, "rev-vdW-DF2": 8.7, "RPBE": null, "ωB97M-V": 5.8}, "spread_in_decades": 2.9}, {"celsius": 300, "log10_per_second": {"r²SCAN+rVV10": 8.8, "HSE06-D3(BJ)": 8.2, "rev-vdW-DF2": 9.5, "RPBE": null, "ωB97M-V": 7.0}, "spread_in_decades": 2.5}, {"celsius": 400, "log10_per_second": {"r²SCAN+rVV10": 9.4, "HSE06-D3(BJ)": 8.9, "rev-vdW-DF2": 10.0, "RPBE": null, "ωB97M-V": 7.9}, "spread_in_decades": 2.1}]}]}, "notes": ["Where two minima follow each other on the path, the saddle between them wasn't located. They can differ in conformation or in bonding.", "A separate search over sites and conformers found no product of this equation alone that lies more than 0.05 eV below this path's."], "states": {"about": "All of these are r²SCAN+rVV10's, unless a key names another method. An atom's number is its place in the cell, and a bonded neighbour is any atom within about 1.3 times the sum of the covalent radii, which at a saddle can be a mere contact. Energies count from the surface before the step, with any arriving gas far away. An imaginary wavenumber is from DFT's curvature along a direction that the optimiser's model gave, so its size is a lower limit. Stiff vibrations are the harmonic ones above 1300 cm⁻¹, of the atoms around the reacting bonds alone. A slab's gap and edges are those of the whole thin slab at its k-points, surface states and underside included, so they aren't the material's own. Where a molecule has no bound empty level, its LUMO is a state of its box. The dipole is the whole cell's, and is positive where its positive end is on top.", "in_order": [{"state": "the surface before the step", "is": "a minimum", "lengths_Å": {"H134–H155": 3.31, "O113–H134": 0.96, "Al154–H155": 1.63}, "stiff_vibrations_per_cm": [1700, 1740, 3421, 3847], "bonded_neighbours_Å": {"O113": "H134 0.96, Al109 1.81, Al99 1.94", "H134": "O113 0.96", "Al154": "H156 1.62, H155 1.63, O114 1.79, O128 2.02, N159 2.18", "H155": "Al154 1.63"}, "bader_charges_e": {"O113": -1.44, "H134": 0.57, "Al154": 2.46, "H155": -0.75}, "gap_eV": {"r²SCAN+rVV10": 5.05, "HSE06-D3(BJ)": 5.69}, "band_edges_from_the_vacuum_eV": {"r²SCAN+rVV10": {"highest_filled": -5.55, "lowest_empty": -0.5}, "HSE06-D3(BJ)": {"highest_filled": -6.3, "lowest_empty": -0.6}}, "dipole_e_Å": 0.85}, {"state": "the arriving gas", "is": "a molecule of H₂O", "lengths_Å": {"O173–H174": 0.96}, "stiff_vibrations_per_cm": [1642, 3811, 3913], "bonded_neighbours_Å": {"O173": "H174 0.96, H175 0.96", "H174": "O173 0.96"}, "bader_charges_e": {"O173": -1.13, "H174": 0.57}, "homo_lumo_gap_eV": {"r²SCAN+rVV10": 7.22, "HSE06-D3(BJ)": 7.97}}, {"state": "the path's start", "is": "a minimum", "energy_eV": -0.7, "lengths_Å": {"Al154–O173": 3.49, "H174–O113": 4.6, "H134–H155": 2.43, "O173–H174": 0.96, "O113–H134": 0.96, "Al154–H155": 1.66}, "stiff_vibrations_per_cm": [1487, 1601, 1658, 3281, 3450, 3788, 3867], "bonded_neighbours_Å": {"O113": "H134 0.96, Al109 1.85, Al99 2.00", "H134": "O113 0.96", "Al154": "H155 1.66, H156 1.69, O114 1.84, O128 1.98, O121 2.13, N159 2.18", "H155": "Al154 1.66", "O173": "H174 0.96, H175 0.99", "H174": "O173 0.96"}, "bader_charges_e": {"O113": -1.44, "H134": 0.58, "Al154": 2.49, "H155": -0.77, "O173": -1.2, "H174": 0.57, "sum over the atoms from the gas": -0.04}, "gap_eV": {"r²SCAN+rVV10": 4.33, "HSE06-D3(BJ)": 4.73}, "dipole_e_Å": 0.76, "other_bonds_since_the_reactants": "O121–Al154 formed"}, {"state": "saddle 1", "is": "a saddle", "energy_eV": -0.11, "lengths_Å": {"Al154–O173": 3.61, "H174–O113": 4.51, "H134–H155": 0.95, "O173–H174": 0.96, "O113–H134": 1.34, "Al154–H155": 2.02}, "angles_deg": {"H174–O173–Al154": 109, "H155–Al154–O173": 60, "O173–H174–O113": 71, "H134–O113–H174": 38, "O113–H134–H155": 166, "Al154–H155–H134": 111}, "imaginary_wavenumber_per_cm": 729, "stiff_vibrations_per_cm": [1322, 1426, 1643, 1653, 1869, 3313, 3417, 3866], "bonded_neighbours_Å": {"O113": "Al109 1.81, Al99 1.97", "H134": "H155 0.95", "Al154": "H156 1.65, H155 2.02, O114 1.80, O128 1.89, O121 1.97, N159 2.13", "H155": "H134 0.95, Al154 2.02", "O173": "H174 0.96, H175 0.99", "H174": "O173 0.96"}, "bader_charges_e": {"O113": -1.51, "H134": 0.38, "Al154": 2.51, "H155": -0.5, "O173": -1.2, "H174": 0.57}, "gap_eV": {"r²SCAN+rVV10": 4.69, "HSE06-D3(BJ)": 5.13}, "dipole_e_Å": 0.98, "other_bonds_since_the_reactants": "O121–Al154 formed"}, {"state": "intermediate 1", "is": "a minimum", "energy_eV": -1.02, "lengths_Å": {"Al154–O173": 3.84, "H174–O113": 4.28, "H134–H155": 0.75, "O173–H174": 0.96, "O113–H134": 2.44, "Al154–H155": 4.31}, "other_bonds_since_the_reactants": "O113–H140 and O121–Al154 formed, and O121–H140 parted"}, {"state": "intermediate 2", "is": "a minimum", "energy_eV": -1.08, "lengths_Å": {"Al154–O173": 3.72, "H174–O113": 1.97, "H134–H155": 0.75, "O173–H174": 0.97, "O113–H134": 3.69, "Al154–H155": 5.3}, "stiff_vibrations_per_cm": [1675, 1784, 3492, 3577, 3633, 4345], "bonded_neighbours_Å": {"O113": "H140 0.97, Al109 1.82, Al99 1.96", "H134": "H155 0.75", "Al154": "H156 1.61, O114 1.76, O121 1.80, O128 2.03, N159 2.22", "H155": "H134 0.75", "O173": "H175 0.97, H174 0.97", "H174": "O173 0.97"}, "bader_charges_e": {"O113": -1.47, "H134": 0.02, "Al154": 2.5, "H155": -0.03, "O173": -1.21, "H174": 0.6}, "gap_eV": {"r²SCAN+rVV10": 5.28, "HSE06-D3(BJ)": 5.9}, "dipole_e_Å": 0.71, "other_bonds_since_the_reactants": "O113–H140 and O121–Al154 formed, and O121–H140 parted"}, {"state": "saddle 2", "is": "a saddle", "energy_eV": -1.02, "lengths_Å": {"Al154–O173": 3.25, "H174–O113": 1.84, "H134–H155": 0.75, "O173–H174": 0.98, "O113–H134": 3.81, "Al154–H155": 5.37}, "angles_deg": {"H174–O173–Al154": 80, "H155–Al154–O173": 41, "O173–H174–O113": 166, "H134–O113–H174": 66, "O113–H134–H155": 115, "Al154–H155–H134": 64}, "imaginary_wavenumber_per_cm": 40, "stiff_vibrations_per_cm": [1665, 1734, 3495, 3515, 3640, 4351], "bonded_neighbours_Å": {"O113": "H140 0.97, Al109 1.82, Al99 1.96", "H134": "H155 0.75", "Al154": "H156 1.62, O114 1.76, O121 1.82, O128 2.02, N159 2.17", "H155": "H134 0.75", "O173": "H175 0.97, H174 0.98", "H174": "O173 0.98"}, "bader_charges_e": {"O113": -1.47, "H134": 0.02, "Al154": 2.5, "H155": -0.02, "O173": -1.23, "H174": 0.61}, "gap_eV": {"r²SCAN+rVV10": 5.25, "HSE06-D3(BJ)": 5.8}, "dipole_e_Å": 0.62, "other_bonds_since_the_reactants": "O113–H140 and O121–Al154 formed, and O121–H140 parted"}, {"state": "intermediate 3", "is": "a minimum", "energy_eV": -1.24, "lengths_Å": {"Al154–O173": 2.09, "H174–O113": 1.66, "H134–H155": 0.75, "O173–H174": 1.0, "O113–H134": 3.89, "Al154–H155": 5.59}, "stiff_vibrations_per_cm": [1589, 1663, 3049, 3501, 3784, 4341], "bonded_neighbours_Å": {"O113": "H140 0.98, Al109 1.84, Al99 1.99", "H134": "H155 0.75", "Al154": "H156 1.66, O114 1.82, O121 1.89, O128 1.99, O173 2.09, N159 2.20", "H155": "H134 0.75", "O173": "H175 0.96, H174 1.00, Al154 2.09", "H174": "O173 1.00"}, "bader_charges_e": {"O113": -1.46, "H134": 0.03, "Al154": 2.53, "H155": -0.03, "O173": -1.29, "H174": 0.64}, "gap_eV": {"r²SCAN+rVV10": 4.58, "HSE06-D3(BJ)": 5.04}, "dipole_e_Å": 0.9, "other_bonds_since_the_reactants": "O113–H140 and O121–Al154 formed, and O121–H140 parted"}, {"state": "saddle 3", "is": "a saddle", "energy_eV": -0.94, "lengths_Å": {"Al154–O173": 2.04, "H174–O113": 1.47, "H134–H155": 0.75, "O173–H174": 1.05, "O113–H134": 3.92, "Al154–H155": 5.75}, "angles_deg": {"H174–O173–Al154": 105, "H155–Al154–O173": 30, "O173–H174–O113": 159, "H134–O113–H174": 68, "O113–H134–H155": 126, "Al154–H155–H134": 55}, "imaginary_wavenumber_per_cm": 1040, "stiff_vibrations_per_cm": [1623, 1667, 2198, 3483, 3821, 4338], "bonded_neighbours_Å": {"O113": "Al109 1.82, Al99 2.04", "H134": "H155 0.75", "Al154": "H156 1.65, O114 1.82, O128 1.95, O121 1.98, O173 2.04, N159 2.18", "H155": "H134 0.75", "O173": "H175 0.96, H174 1.05, Al154 2.04", "H174": "O173 1.05"}, "bader_charges_e": {"O113": -1.52, "H134": 0.03, "Al154": 2.53, "H155": -0.04, "O173": -1.3, "H174": 0.64}, "gap_eV": {"r²SCAN+rVV10": 4.7, "HSE06-D3(BJ)": 5.16}, "dipole_e_Å": 0.89, "other_bonds_since_the_reactants": "O121–Al154 formed, and O121–H140 parted"}, {"state": "the path's end", "is": "a minimum", "energy_eV": -1.43, "lengths_Å": {"Al154–O173": 1.85, "H174–O113": 0.98, "H134–H155": 0.75, "O173–H174": 1.87, "O113–H134": 4.34, "Al154–H155": 5.92}, "stiff_vibrations_per_cm": [1605, 3432, 3485, 3862, 4332], "bonded_neighbours_Å": {"O113": "H174 0.98, Al109 1.84, Al99 1.99", "H134": "H155 0.75", "Al154": "H156 1.66, O173 1.85, O114 1.86, O128 1.98, O121 2.10, N159 2.20", "H155": "H134 0.75", "O173": "H175 0.96, Al154 1.85", "H174": "O113 0.98"}, "bader_charges_e": {"O113": -1.49, "H134": 0.03, "Al154": 2.53, "H155": -0.03, "O173": -1.38, "H174": 0.62}, "gap_eV": {"r²SCAN+rVV10": 4.66, "HSE06-D3(BJ)": 5.14}, "dipole_e_Å": 0.65, "other_bonds_since_the_reactants": "O121–Al154 formed"}, {"state": "the surface after the step", "is": "a minimum", "lengths_Å": {"Al154–O173": 1.85, "H174–O113": 0.98, "O173–H174": 1.88}, "stiff_vibrations_per_cm": [1608, 3434, 3485, 3858], "bonded_neighbours_Å": {"O113": "H174 0.98, Al109 1.84, Al99 1.99", "Al154": "H156 1.65, O173 1.85, O114 1.86, O128 1.98, O121 2.10, N159 2.20", "O173": "H175 0.96, Al154 1.85", "H174": "O113 0.98"}, "bader_charges_e": {"O113": -1.49, "Al154": 2.53, "O173": -1.38, "H174": 0.62}, "gap_eV": {"r²SCAN+rVV10": 4.58, "HSE06-D3(BJ)": 5.08}, "band_edges_from_the_vacuum_eV": {"r²SCAN+rVV10": {"highest_filled": -5.15, "lowest_empty": -0.57}, "HSE06-D3(BJ)": {"highest_filled": -5.72, "lowest_empty": -0.64}}, "dipole_e_Å": 0.66, "other_bonds_since_the_reactants": "O121–Al154 formed"}, {"state": "the leaving gas", "is": "a molecule of H₂", "lengths_Å": {"H134–H155": 0.74}, "stiff_vibrations_per_cm": [4426], "bonded_neighbours_Å": {"H134": "H155 0.74", "H155": "H134 0.74"}, "bader_charges_e": {"H134": 0.0, "H155": 0.0}, "homo_lumo_gap_eV": {"r²SCAN+rVV10": 10.91, "HSE06-D3(BJ)": 11.49}}]}, "structures": {"about": "Positions in Å of the reacting groups and the atoms that hold them, with the vacuum along +z. The slab is periodic in its plane, so two bonded atoms may be printed a cell apart. The minima and saddles are r²SCAN+rVV10's.", "the path's start": "Al99 2.68 0.51 11.39; Al109 3.59 3.12 11.68; O113 2.36 2.08 12.59; O114 1.61 6.56 12.67; O121 0.71 4.32 12.66; O128 3.22 4.68 12.58; H134 2.64 1.94 13.50; H140 1.06 3.42 12.72; Al154 2.01 5.36 14.00; H155 2.06 3.91 14.80; H156 3.28 6.13 14.80; N159 0.60 5.92 15.56; O173 5.15 4.30 15.07; H174 5.02 3.84 15.90; H175 4.39 4.92 15.00", "saddle 1": "Al99 2.65 0.56 11.47; Al109 3.57 3.07 11.70; O113 2.32 2.13 12.61; O114 1.61 6.53 12.64; O121 0.76 4.26 12.64; O128 3.24 4.66 12.56; H134 2.30 2.74 13.80; H140 1.14 3.35 12.54; Al154 1.97 5.24 13.84; H155 2.20 3.35 14.52; H156 3.16 5.74 14.87; N159 0.61 5.46 15.47; O173 5.18 4.14 15.09; H174 5.05 3.60 15.88; H175 4.37 4.70 15.02", "saddle 2": "Al99 2.68 0.53 11.41; Al109 3.63 3.11 11.68; O113 2.47 2.06 12.62; O114 1.58 6.59 12.63; O121 0.71 4.24 12.71; O128 3.18 4.64 12.60; H134 -0.16 0.72 15.01; H140 1.68 2.63 12.61; Al154 1.71 5.29 13.81; H155 0.09 0.53 15.69; H156 2.86 5.40 14.95; N159 0.32 5.54 15.47; O173 2.95 2.69 15.30; H174 2.87 2.35 14.39; H175 3.17 3.63 15.19", "saddle 3": "Al99 2.65 0.57 11.44; Al109 3.59 3.11 11.69; O113 2.29 2.21 12.59; O114 1.58 6.53 12.64; O121 0.81 4.19 12.63; O128 3.26 4.68 12.58; H134 -0.32 0.50 14.97; H140 1.45 3.14 12.52; Al154 1.92 5.25 13.88; H155 -0.17 0.18 15.63; H156 3.08 5.90 14.86; N159 0.48 5.60 15.48; O173 2.20 3.43 14.76; H174 2.34 2.75 13.96; H175 3.04 3.51 15.23", "the path's end": "Al99 2.68 0.52 11.42; Al109 3.58 3.12 11.68; O113 2.35 2.10 12.58; O114 1.60 6.54 12.66; O121 0.72 4.31 12.66; O128 3.23 4.68 12.57; H134 -1.03 0.82 14.97; H140 1.06 3.40 12.65; Al154 2.01 5.31 13.99; H155 -1.28 0.68 15.66; H156 3.19 6.11 14.83; N159 0.52 5.81 15.53; O173 2.13 3.63 14.78; H174 2.45 2.26 13.54; H175 2.81 3.64 15.45"}, "notes_on_the_results": {"doubts": ["By intermediate 1, O121–H140 parted too. The equation doesn't show that, and the energies include it."]}, "run_times": ["search for the lowest product with the learned potential PET-MAD and D3(BJ), 2 runs (174 to 175 atoms): 568 to 677 s each on 16 vCPUs (AMD EPYC, Intel Xeon).", "first guesses at the step's saddles with the learned potential PET-MAD and D3(BJ), 2 runs (174 to 175 atoms): 546 to 626 s each on 16 vCPUs (AMD EPYC).", "relaxations with a learned potential, and not DFT, 3 runs (172 to 175 atoms): 40 to 61 s each on one shared H100.", "checks of the proposed structures with the learned potential PET-MAD and D3(BJ), 3 runs (174 to 175 atoms): 37 to 305 s each on 8 vCPUs (AMD EPYC, Intel Xeon).", "r²SCAN+rVV10 relaxation in our DFT code, with the learned potential PET-MAD choosing the steps, 16 runs (154 to 175 atoms): 34 to 138 s each on 16 vCPUs (AMD EPYC, Intel Xeon).", "r²SCAN+rVV10 single point in our DFT code, with a search for lower electronic states, 24 runs (154 to 175 atoms): 48 to 205 s each on 16 vCPUs (AMD EPYC, AMD EPYC 9755, Intel Xeon, Intel Xeon 6975P-C).", "r²SCAN+rVV10 relaxation of a molecule in our DFT code, with the learned potential PET-MAD choosing the steps, 3 runs (2 to 20 atoms): 12 to 57 s each on 8 vCPUs (AMD EPYC, Intel Xeon).", "r²SCAN+rVV10 single point of a molecule in our DFT code, with a search for lower electronic states, 3 runs (2 to 20 atoms): 15 to 47 s each on 8 vCPUs (AMD EPYC, Intel Xeon).", "search for the step's paths with the learned potential PET-MAD and D3(BJ) (175 atoms): 21,447 s on 16 vCPUs (AMD EPYC).", "searches for saddles and their ends with a learned potential, and not DFT, 3 runs (175 atoms): 21 to 305 s each on one shared H100.", "turning groups about their bonds, with no energies: 3 s on 4 vCPUs (AMD EPYC).", "r²SCAN+rVV10 search for saddles and their ends in our DFT code, with the learned potential PET-MAD choosing the steps (175 atoms): 3,224 s on 16 vCPUs (AMD EPYC).", "rev-vdW-DF2 single point of a molecule in our DFT code, with a search for lower electronic states, 2 runs (2 to 3 atoms): 11 to 34 s each on 8 vCPUs (AMD EPYC, Intel Xeon).", "RPBE single point of a molecule in our DFT code, with a search for lower electronic states, 2 runs (2 to 3 atoms): 6 to 17 s each on 8 vCPUs (AMD EPYC, Intel Xeon).", "HSE06-D3(BJ) single point of a molecule in our DFT code, with a search for lower electronic states, 2 runs (2 to 3 atoms): 12 to 23 s each on 8 vCPUs (AMD EPYC, Intel Xeon).", "ωB97M-V single point of a molecule in our DFT code, with a search for lower electronic states, 2 runs (2 to 3 atoms): 34 to 85 s each on 8 vCPUs (AMD EPYC, Intel Xeon).", "rev-vdW-DF2 single point in our DFT code, with a search for lower electronic states (172 atoms): 74 s on 16 vCPUs (AMD EPYC).", "RPBE single point in our DFT code, with a search for lower electronic states (172 atoms): 74 s on 16 vCPUs (Intel Xeon).", "HSE06-D3(BJ) single point in our DFT code, with a search for lower electronic states (172 atoms): 17 s on one H100.", "ωB97M-V single point in our DFT code, with a search for lower electronic states (172 atoms): 26 s on one H100.", "rev-vdW-DF2 single points on 8 structures in our DFT code, with a search for lower electronic states (175 atoms): 261 s on 16 vCPUs (AMD EPYC).", "RPBE single points on 8 structures in our DFT code, with a search for lower electronic states (175 atoms): 473 s on 16 vCPUs (Intel Xeon).", "HSE06-D3(BJ) single points on 8 structures in our DFT code, with a search for lower electronic states (175 atoms): 125 s on one H100.", "ωB97M-V single points on 8 structures in our DFT code, with a search for lower electronic states (175 atoms): 229 s on one H100.", "r²SCAN+rVV10 force constants by finite differences in our DFT code, 9 runs (172 to 175 atoms): 457 to 2,225 s each on 16 vCPUs (AMD EPYC, AMD EPYC 9755, Intel Xeon).", "r²SCAN+rVV10 force constants by finite differences in our DFT code, 2 runs (2 to 3 atoms): 35 to 39 s each on 8 vCPUs (AMD EPYC, AMD EPYC 9755)."]}